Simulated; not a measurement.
{"formula": "LaPt", "space_group": "Cmcm", "property": "shifts of the vibrations at Γ with pressure", "method": {"name": "harmonic modes at Γ, from force constants by perturbation theory in r²SCAN, in cells with 2% less and more volume, with the shape and atoms relaxed", "program": "The DFT code, with our own scripts for the modes and their slopes", "known_error": "In our only test on a metal, Sb, the slope was nearly twice the measured one, while in 14 insulators without moments, half of 62 measured slopes, all under 10 cm⁻¹ per GPa, were met within 0.4."}, "notes": ["A Grüneisen parameter is −d ln ν/d ln V, and a slope is that times the frequency over the bulk modulus, both at zero pressure and 0 K.", "In our tests, two codes' Grüneisen parameters differed by up to 0.15 for lines above 170 cm⁻¹, and mostly by up to 0.4 for those from 90 to 150, and none under 90 was compared. For a line near 90 cm⁻¹ that pressure softens fast, they were −5.9 and −4.4.", "In our tests on 20 non-magnetic metals in r²SCAN, 1.5 times the k-points along each axis changed the highest line's Grüneisen parameter by 3% or less in 18, and by 10 and 14% in the other two.", "The k-points can move a metal's low modes far: in our tests a denser mesh raised one by half in one metal, and made a large imaginary one real in another.", "The values leave out spin–orbit coupling."], "caution": "Some of these results are doubtful; see the notes after them.", "structure": {"cell": {"a": 3.987, "b": 11.176, "c": 4.541}, "sites": [["La", "4c", 0, 0.1352, 0.25], ["Pt", "4c", 0, 0.4081, 0.25]], "relaxed_in": "r²SCAN", "starting_structure": "a calculated one from the Materials Project"}, "values": {"highest_mode_slope_cm-1_per_GPa": 2.5, "highest_mode_gruneisen_parameter": 1.7, "least_gruneisen_parameter_of_modes_from_50_cm-1": 0.8, "modes": [{"frequency_cm-1": 60, "symmetry": "B1g", "allowed_in": "Raman", "gruneisen_parameter": 0.8, "slope_cm-1_per_GPa": 0.5, "kinetic_energy_and_motion": "Pt 82%, La 18%"}, {"frequency_cm-1": 68, "symmetry": "B3g", "allowed_in": "Raman", "gruneisen_parameter": 1.8, "slope_cm-1_per_GPa": 1.4, "kinetic_energy_and_motion": "Pt 83%, La 17%"}, {"frequency_cm-1": 78, "symmetry": "Ag", "allowed_in": "Raman", "gruneisen_parameter": 2.0, "slope_cm-1_per_GPa": 1.8, "kinetic_energy_and_motion": "Pt 98%"}, {"frequency_cm-1": 90, "symmetry": "B2u", "allowed_in": "infrared", "gruneisen_parameter": 3.0, "slope_cm-1_per_GPa": 3.0, "kinetic_energy_and_motion": "La 58%, Pt 42%"}, {"frequency_cm-1": 93, "symmetry": "B1g", "allowed_in": "Raman", "gruneisen_parameter": 2.6, "slope_cm-1_per_GPa": 2.7, "kinetic_energy_and_motion": "La 82%, Pt 18%"}, {"frequency_cm-1": 97, "symmetry": "B1u", "allowed_in": "infrared", "gruneisen_parameter": 2.6, "slope_cm-1_per_GPa": 2.9, "kinetic_energy_and_motion": "La 58%, Pt 42%"}, {"frequency_cm-1": 102, "symmetry": "B3u", "allowed_in": "infrared", "gruneisen_parameter": 2.5, "slope_cm-1_per_GPa": 2.9, "kinetic_energy_and_motion": "La 58%, Pt 42%"}, {"frequency_cm-1": 114, "symmetry": "B3g", "allowed_in": "Raman", "gruneisen_parameter": 2.4, "slope_cm-1_per_GPa": 3.1, "kinetic_energy_and_motion": "La 83%, Pt 17%"}, {"frequency_cm-1": 127, "symmetry": "Ag", "allowed_in": "Raman", "gruneisen_parameter": 1.7, "slope_cm-1_per_GPa": 2.5, "kinetic_energy_and_motion": "La 98%"}], "bulk_modulus_GPa": 89, "percent_change_of_axes_for_1_percent_of_volume": {"a": 0.37, "b": 0.37, "c": 0.26}}, "ground_state": {"method": "r²SCAN", "program": "dft", "energy_above_hull_meV_per_atom": 0, "magnetic_order": "none"}, "notes_on_the_results": {"notes": ["If it's really a metal, free electrons largely hide the infrared lines.", "A separate calculation of its harmonic spectrum, by frozen waves, found no imaginary mode at its own wavevectors."]}, "run_times": {"this_property": ["r²SCAN relaxation in a fixed cell, 8 runs (4 atoms, 2,112 k-points): from 12 s (2 steps) to 22 s (3 steps) on 16 vCPUs (AMD EPYC), summing to 2.1 min.", "r²SCAN DFPT Γ-point phonons with their ground state, 3 runs (4 atoms, 2,112 k-points): 5.1 to 5.2 min each on 16 vCPUs (AMD EPYC), summing to 15 min.", "Together these used 4.7 vCPU-hours."]}}